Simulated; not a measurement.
{"formula": "Ba2PuO2(PO4)2", "space_group": "C2/m", "property": "magnetic ground state among collinear orders", "method": {"name": "r²SCAN+U (U = 1 eV on Pu)", "program": "dft", "known_error": "Our tests don't give its error for the magnetic order of a compound of Np or Pu, and it can choose the wrong order, or give one to a crystal that really has none."}, "notes": ["The moments are spins alone, and a site's is that within a sphere whose radius is about 0.4 of its atom's shortest bond.", "A label such as O1 counts that element's sites, in the structure's order.", "The values with spin–orbit coupling rest on a further run, with no atom moved and the spins started along c. All the others leave it out. A small change in an actinide's spin doesn't show that the coupling matters little.", "The moments on plutonium are the spins alone, without the orbital moment, which opposes the spin and is usually as large or larger. The real moments on plutonium, and their order, may be quite different, or they may vanish.", "With spin–orbit coupling a gap in r²SCAN+U is usually too narrow, so it needn't be nearer the real one than the gap without."], "caution": "Some of these results are doubtful; see the notes after them.", "structure": {"cell": {"a": 12.492, "b": 5.514, "c": 6.96, "beta": 102.9}, "sites": [["Ba", "4i", 0.3354, 0, 0.2928], ["Pu", "2a", 0, 0, 0], ["P", "4i", 0.3518, 0, 0.7788], ["O", "4i", 0.0193, 0, 0.7591], ["O", "4i", 0.2415, 0, 0.6314], ["O", "4i", 0.4478, 0, 0.6781], ["O", "8j", 0.1415, 0.2755, 0.0811]], "relaxed_in": "r²SCAN+U (U = 1 eV on Pu)", "starting_structure": "a guess, made by putting other elements into another crystal's structure, and relaxing or resizing it with learned potentials"}, "values": {"magnetic_order": "ferromagnetic", "kind_of_order_is_decided_in_this_method": false, "net_moment_μB_per_formula_unit": 2.0, "magnetisation_T": 0.1, "site_moments_μB": {"Pu": 1.65, "O1": -0.11}, "with_spin_orbit": {"sizes_of_spin_moments_μB": {"Pu": 1.56}, "net_spin_moment_μB_per_formula_unit": 1.92}, "without_it_on_the_same_k_points": {"sizes_of_spin_moments_μB": {"Pu": 1.65}, "net_spin_moment_μB_per_formula_unit": 2.0}, "list_of_orders": [{"order": "spins opposed in none of the Pu–Pu pairs at 5.51 Å, all at 6.83 Å and all at 6.96 Å", "energy_meV_per_magnetic_atom": -0.2}, {"order": "spins opposed in all of the Pu–Pu pairs at 5.51 Å, half at 6.83 Å and all at 6.96 Å", "energy_meV_per_magnetic_atom": -0.2}, {"order": "spins opposed in none of the Pu–Pu pairs at 5.51 Å, all at 6.83 Å and none at 6.96 Å", "energy_meV_per_magnetic_atom": -0.1}, {"order": "spins opposed in none of the Pu–Pu pairs at 5.51 Å, none at 6.83 Å and all at 6.96 Å", "energy_meV_per_magnetic_atom": -0.1}, {"order": "parallel spins", "energy_meV_per_magnetic_atom": 0}]}, "ground_state": {"method": "r²SCAN+U", "program": "dft", "energy_above_hull_meV_per_atom": 0}, "notes_on_the_results": {"notes": ["By their coarse meshes of k-points, the list's energies can be several meV off.", "The lowest orders that were compared lie within 1 meV per magnetic atom of each other, so in this method the crystal would order only below about 10 K, if at all, unless other pairs of spins couple more strongly.", "The magnetic order is undecided, since the lowest states are too close to rank with confidence. One of them has opposed spins and no net moment, and the values are for another.", "This is the lowest state found from seven collinear starts. The list's distances and energies, per Pu, are from rougher runs with fewer k-points, on the structure relaxed from parallel spins. With the full k-points, and relaxed only where that promised a gain, the best other state lies within 0.1 meV per Pu of it. In the rougher runs, an opposed order at −0.1 meV per Pu has a gap in r²SCAN+U that is 0.11 eV wider than parallel spins'. The list leaves out further states, from −0.1 up.", "The electrons with a U may settle in several states, and this is the lowest that a search found in this cell."]}}